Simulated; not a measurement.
{"series": "A molecule breaks one of a surface atom's bonds (the etchant: HF; the surface: α-cristobalite SiO₂(101) with 4.9 single silanols per nm²; the site: 1; the bond: to *O (a back bond); the atom's end groups: Cl; the atom's bonds to the solid: 3)", "what_changes": "the proton's relay", "about": "These values are gathered from the members' own records, and the series may have further members that aren't given here. A pair of members is compared in the methods that have both. The methods disagree on it if two put it in opposite orders, each by more than any stated margin, and it's otherwise too close to tell if one is within that margin. Signs are counted likewise. A percentage is null where the mean size is within the margin. Agreement between methods doesn't show that they're right.", "quantities": [{"quantity": "the barrier from the lowest earlier minimum on the surface to the saddle, in eV", "methods_and_checks": ["Plane-wave PAW DFT on slabs in VASP 6.6.1, with no zero-point terms. A learned potential proposed the structures, r²SCAN+rVV10 converged them, and any other method is a single point on those. Where 17 saddles from the same search were set against experiments, mostly for small molecules on silicon and metals, r²SCAN+rVV10's energy from the gas was off by 0.38 eV on average (70% of their mean size), and too low in 16. Against seven measured activation energies of eliminations from silanes, halodisilanes and germanes in the gas, r²SCAN+rVV10 with zero-point terms was off by 0.18 eV on average (8%), and missed our mark on the changes between like reactions (0.28 eV off, or about 100% of their mean size). On those molecules ωB97M-V (7%) and CCSD(T) (5%) met our marks. The highest step of one atom's removal didn't predict the measured activation energies of eight whole etches of Si and SiO₂, and missed our mark. Three of those, all by halogens or their atoms, had a stage for which no path to a stable product was found, and the other five were off by 0.8 eV on average (about 80%). These checks, and any counts of repeated searches, are from calculations in our DFT code, another code. The quickest 26 of 28 steps that were searched afresh in both codes had the same sort of outcome, though in one a search found only a part of the path. Their r²SCAN+rVV10 barriers and other energies differed by a mean 0.018 eV (under 2%), and by at most 0.05 eV but for two reaction energies (0.13 and 0.28 eV), whose searches probably found different products. The other 2 weren't compared. RPBE has no dispersion term, so can put a state that dispersion binds, as it does a large adsorbed molecule, far too high. The methods' agreement is therefore also counted without it. A value “on a cluster” is a hybrid's on the slab, corrected to the named method on a cluster that is cut from it, and so isn't independent of that hybrid's."], "members": [{"member": "H₂O", "note": "Its own record lists a doubt.", "r²SCAN+rVV10": 1.54, "CCSD(T) on a cluster": 1.74, "HSE06-D3(BJ)": 1.72, "rev-vdW-DF2": 1.58, "RPBE": 1.98, "ωB97M-V on a cluster": 1.6}, {"member": "none", "r²SCAN+rVV10": 1.58, "CCSD(T) on a cluster": 1.77, "HSE06-D3(BJ)": 1.65, "rev-vdW-DF2": 1.51, "RPBE": 1.68, "ωB97M-V on a cluster": 1.65}], "agreement": {"margin": 0.03, "all methods but CCSD(T) on a cluster and RPBE and ωB97M-V on a cluster": {"on_each_member's_sign": {"agree": 2, "disagree": 0}, "on_each_pair's_order": {"agree": 0, "disagree": 1}}, "all methods": {"on_each_member's_sign": {"agree": 2, "disagree": 0}, "on_each_pair's_order": {"agree": 0, "disagree": 1}}, "HSE06-D3(BJ) against r²SCAN+rVV10": {"on_each_member's_sign": {"agree": 2, "disagree": 0}, "on_each_pair's_order": {"agree": 0, "disagree": 1}, "mean_difference": 0.125, "mean_absolute_difference_as_percent_of_the_mean_size": 8.0, "mean_absolute_difference_in_changes_between_members_as_percent_of_their_mean_size": 275.0}, "rev-vdW-DF2 against r²SCAN+rVV10": {"on_each_member's_sign": {"agree": 2, "disagree": 0}, "on_each_pair's_order": {"agree": 0, "disagree": 1}, "mean_difference": -0.015, "mean_absolute_difference_as_percent_of_the_mean_size": 3.5, "mean_absolute_difference_in_changes_between_members_as_percent_of_their_mean_size": 275.0}, "CCSD(T) on a cluster against r²SCAN+rVV10": {"on_each_member's_sign": {"agree": 2, "disagree": 0}, "on_each_pair's_order": {"agree": 0, "disagree": 0, "too_close_to_tell": 1}, "mean_difference": 0.195, "mean_absolute_difference_as_percent_of_the_mean_size": 12.5, "mean_absolute_difference_in_changes_between_members_as_percent_of_their_mean_size": 25.0}, "RPBE against r²SCAN+rVV10": {"on_each_member's_sign": {"agree": 2, "disagree": 0}, "on_each_pair's_order": {"agree": 0, "disagree": 1}, "mean_difference": 0.27, "mean_absolute_difference_as_percent_of_the_mean_size": 17.3, "mean_absolute_difference_in_changes_between_members_as_percent_of_their_mean_size": 850.0}, "ωB97M-V on a cluster against r²SCAN+rVV10": {"on_each_member's_sign": {"agree": 2, "disagree": 0}, "on_each_pair's_order": {"agree": 1, "disagree": 0}, "mean_difference": 0.065, "mean_absolute_difference_as_percent_of_the_mean_size": 4.2, "mean_absolute_difference_in_changes_between_members_as_percent_of_their_mean_size": 25.0}}}, {"quantity": "the largest rise on the whole way from the reactants to the products, any desorption included, in eV", "methods_and_checks": ["Plane-wave PAW DFT on slabs in VASP 6.6.1, with no zero-point terms. A learned potential proposed the structures, r²SCAN+rVV10 converged them, and any other method is a single point on those. Where 17 saddles from the same search were set against experiments, mostly for small molecules on silicon and metals, r²SCAN+rVV10's energy from the gas was off by 0.38 eV on average (70% of their mean size), and too low in 16. Against seven measured activation energies of eliminations from silanes, halodisilanes and germanes in the gas, r²SCAN+rVV10 with zero-point terms was off by 0.18 eV on average (8%), and missed our mark on the changes between like reactions (0.28 eV off, or about 100% of their mean size). On those molecules ωB97M-V (7%) and CCSD(T) (5%) met our marks. The highest step of one atom's removal didn't predict the measured activation energies of eight whole etches of Si and SiO₂, and missed our mark. Three of those, all by halogens or their atoms, had a stage for which no path to a stable product was found, and the other five were off by 0.8 eV on average (about 80%). These checks, and any counts of repeated searches, are from calculations in our DFT code, another code. The quickest 26 of 28 steps that were searched afresh in both codes had the same sort of outcome, though in one a search found only a part of the path. Their r²SCAN+rVV10 barriers and other energies differed by a mean 0.018 eV (under 2%), and by at most 0.05 eV but for two reaction energies (0.13 and 0.28 eV), whose searches probably found different products. The other 2 weren't compared. RPBE has no dispersion term, so can put a state that dispersion binds, as it does a large adsorbed molecule, far too high. The methods' agreement is therefore also counted without it. A value “on a cluster” is a hybrid's on the slab, corrected to the named method on a cluster that is cut from it, and so isn't independent of that hybrid's."], "members": [{"member": "H₂O", "note": "Its own record lists a doubt. It includes the relay's own desorption. In r²SCAN+rVV10 its surface after the step lies 0.64 eV above the lowest product found, so a better way to the gas may need up to that much less.", "r²SCAN+rVV10": 1.59, "CCSD(T) on a cluster": 1.74, "HSE06-D3(BJ)": 1.72, "rev-vdW-DF2": 1.62, "RPBE": 1.98, "ωB97M-V on a cluster": 1.6}, {"member": "none", "r²SCAN+rVV10": 1.58, "CCSD(T) on a cluster": 1.77, "HSE06-D3(BJ)": 1.65, "rev-vdW-DF2": 1.51, "RPBE": 1.68, "ωB97M-V on a cluster": 1.65}], "agreement": {"margin": 0.03, "all methods but CCSD(T) on a cluster and RPBE and ωB97M-V on a cluster": {"on_each_member's_sign": {"agree": 2, "disagree": 0}, "on_each_pair's_order": {"agree": 0, "disagree": 0, "too_close_to_tell": 1}}, "all methods": {"on_each_member's_sign": {"agree": 2, "disagree": 0}, "on_each_pair's_order": {"agree": 0, "disagree": 1}}, "HSE06-D3(BJ) against r²SCAN+rVV10": {"on_each_member's_sign": {"agree": 2, "disagree": 0}, "on_each_pair's_order": {"agree": 0, "disagree": 0, "too_close_to_tell": 1}, "mean_difference": 0.1, "mean_absolute_difference_as_percent_of_the_mean_size": 6.3, "mean_absolute_difference_in_changes_between_members_as_percent_of_their_mean_size": null}, "rev-vdW-DF2 against r²SCAN+rVV10": {"on_each_member's_sign": {"agree": 2, "disagree": 0}, "on_each_pair's_order": {"agree": 0, "disagree": 0, "too_close_to_tell": 1}, "mean_difference": -0.02, "mean_absolute_difference_as_percent_of_the_mean_size": 3.2, "mean_absolute_difference_in_changes_between_members_as_percent_of_their_mean_size": null}, "CCSD(T) on a cluster against r²SCAN+rVV10": {"on_each_member's_sign": {"agree": 2, "disagree": 0}, "on_each_pair's_order": {"agree": 0, "disagree": 0, "too_close_to_tell": 1}, "mean_difference": 0.17, "mean_absolute_difference_as_percent_of_the_mean_size": 10.7, "mean_absolute_difference_in_changes_between_members_as_percent_of_their_mean_size": null}, "RPBE against r²SCAN+rVV10": {"on_each_member's_sign": {"agree": 2, "disagree": 0}, "on_each_pair's_order": {"agree": 0, "disagree": 0, "too_close_to_tell": 1}, "mean_difference": 0.245, "mean_absolute_difference_as_percent_of_the_mean_size": 15.5, "mean_absolute_difference_in_changes_between_members_as_percent_of_their_mean_size": null}, "ωB97M-V on a cluster against r²SCAN+rVV10": {"on_each_member's_sign": {"agree": 2, "disagree": 0}, "on_each_pair's_order": {"agree": 0, "disagree": 0, "too_close_to_tell": 1}, "mean_difference": 0.04, "mean_absolute_difference_as_percent_of_the_mean_size": 2.5, "mean_absolute_difference_in_changes_between_members_as_percent_of_their_mean_size": null}}}, {"quantity": "the saddle's energy from the gas, in eV", "methods_and_checks": ["Plane-wave PAW DFT on slabs in VASP 6.6.1, with no zero-point terms. A learned potential proposed the structures, r²SCAN+rVV10 converged them, and any other method is a single point on those. Where 17 saddles from the same search were set against experiments, mostly for small molecules on silicon and metals, r²SCAN+rVV10's energy from the gas was off by 0.38 eV on average (70% of their mean size), and too low in 16. Against seven measured activation energies of eliminations from silanes, halodisilanes and germanes in the gas, r²SCAN+rVV10 with zero-point terms was off by 0.18 eV on average (8%), and missed our mark on the changes between like reactions (0.28 eV off, or about 100% of their mean size). On those molecules ωB97M-V (7%) and CCSD(T) (5%) met our marks. The highest step of one atom's removal didn't predict the measured activation energies of eight whole etches of Si and SiO₂, and missed our mark. Three of those, all by halogens or their atoms, had a stage for which no path to a stable product was found, and the other five were off by 0.8 eV on average (about 80%). These checks, and any counts of repeated searches, are from calculations in our DFT code, another code. The quickest 26 of 28 steps that were searched afresh in both codes had the same sort of outcome, though in one a search found only a part of the path. Their r²SCAN+rVV10 barriers and other energies differed by a mean 0.018 eV (under 2%), and by at most 0.05 eV but for two reaction energies (0.13 and 0.28 eV), whose searches probably found different products. The other 2 weren't compared. RPBE has no dispersion term, so can put a state that dispersion binds, as it does a large adsorbed molecule, far too high. The methods' agreement is therefore also counted without it. A value “on a cluster” is a hybrid's on the slab, corrected to the named method on a cluster that is cut from it, and so isn't independent of that hybrid's."], "members": [{"member": "H₂O", "note": "Its own record lists a doubt.", "r²SCAN+rVV10": 0.13, "CCSD(T) on a cluster": 0.53, "HSE06-D3(BJ)": 0.4, "rev-vdW-DF2": 0.26, "RPBE": 1.19, "ωB97M-V on a cluster": 0.34}, {"member": "none", "r²SCAN+rVV10": 0.92, "CCSD(T) on a cluster": 1.18, "HSE06-D3(BJ)": 1.05, "rev-vdW-DF2": 0.91, "RPBE": 1.34, "ωB97M-V on a cluster": 1.05}], "agreement": {"margin": 0.03, "all methods but CCSD(T) on a cluster and RPBE and ωB97M-V on a cluster": {"on_each_member's_sign": {"agree": 2, "disagree": 0}, "on_each_pair's_order": {"agree": 1, "disagree": 0}}, "all methods": {"on_each_member's_sign": {"agree": 2, "disagree": 0}, "on_each_pair's_order": {"agree": 1, "disagree": 0}}, "HSE06-D3(BJ) against r²SCAN+rVV10": {"on_each_member's_sign": {"agree": 2, "disagree": 0}, "on_each_pair's_order": {"agree": 1, "disagree": 0}, "mean_difference": 0.2, "mean_absolute_difference_as_percent_of_the_mean_size": 38.1, "mean_absolute_difference_in_changes_between_members_as_percent_of_their_mean_size": 17.7}, "rev-vdW-DF2 against r²SCAN+rVV10": {"on_each_member's_sign": {"agree": 2, "disagree": 0}, "on_each_pair's_order": {"agree": 1, "disagree": 0}, "mean_difference": 0.06, "mean_absolute_difference_as_percent_of_the_mean_size": 13.3, "mean_absolute_difference_in_changes_between_members_as_percent_of_their_mean_size": 17.7}, "CCSD(T) on a cluster against r²SCAN+rVV10": {"on_each_member's_sign": {"agree": 2, "disagree": 0}, "on_each_pair's_order": {"agree": 1, "disagree": 0}, "mean_difference": 0.33, "mean_absolute_difference_as_percent_of_the_mean_size": 62.9, "mean_absolute_difference_in_changes_between_members_as_percent_of_their_mean_size": 17.7}, "RPBE against r²SCAN+rVV10": {"on_each_member's_sign": {"agree": 2, "disagree": 0}, "on_each_pair's_order": {"agree": 1, "disagree": 0}, "mean_difference": 0.74, "mean_absolute_difference_as_percent_of_the_mean_size": 141.0, "mean_absolute_difference_in_changes_between_members_as_percent_of_their_mean_size": 81.0}, "ωB97M-V on a cluster against r²SCAN+rVV10": {"on_each_member's_sign": {"agree": 2, "disagree": 0}, "on_each_pair's_order": {"agree": 1, "disagree": 0}, "mean_difference": 0.17, "mean_absolute_difference_as_percent_of_the_mean_size": 32.4, "mean_absolute_difference_in_changes_between_members_as_percent_of_their_mean_size": 10.1}}}, {"quantity": "the adsorption energy, in eV", "methods_and_checks": ["Plane-wave PAW DFT on slabs in VASP 6.6.1, with no zero-point terms. A learned potential proposed the structures, r²SCAN+rVV10 converged them, and any other method is a single point on those. Where 17 saddles from the same search were set against experiments, mostly for small molecules on silicon and metals, r²SCAN+rVV10's energy from the gas was off by 0.38 eV on average (70% of their mean size), and too low in 16. Against seven measured activation energies of eliminations from silanes, halodisilanes and germanes in the gas, r²SCAN+rVV10 with zero-point terms was off by 0.18 eV on average (8%), and missed our mark on the changes between like reactions (0.28 eV off, or about 100% of their mean size). On those molecules ωB97M-V (7%) and CCSD(T) (5%) met our marks. The highest step of one atom's removal didn't predict the measured activation energies of eight whole etches of Si and SiO₂, and missed our mark. Three of those, all by halogens or their atoms, had a stage for which no path to a stable product was found, and the other five were off by 0.8 eV on average (about 80%). These checks, and any counts of repeated searches, are from calculations in our DFT code, another code. The quickest 26 of 28 steps that were searched afresh in both codes had the same sort of outcome, though in one a search found only a part of the path. Their r²SCAN+rVV10 barriers and other energies differed by a mean 0.018 eV (under 2%), and by at most 0.05 eV but for two reaction energies (0.13 and 0.28 eV), whose searches probably found different products. The other 2 weren't compared. RPBE has no dispersion term, so can put a state that dispersion binds, as it does a large adsorbed molecule, far too high. The methods' agreement is therefore also counted without it. A value “on a cluster” is a hybrid's on the slab, corrected to the named method on a cluster that is cut from it, and so isn't independent of that hybrid's."], "members": [{"member": "H₂O", "note": "Its own record lists a doubt.", "r²SCAN+rVV10": -1.41, "CCSD(T) on a cluster": -1.2, "HSE06-D3(BJ)": -1.32, "rev-vdW-DF2": -1.31, "RPBE": -0.79, "ωB97M-V on a cluster": -1.26}, {"member": "none", "r²SCAN+rVV10": -0.66, "CCSD(T) on a cluster": -0.59, "HSE06-D3(BJ)": -0.6, "rev-vdW-DF2": -0.6, "RPBE": -0.34, "ωB97M-V on a cluster": -0.6}], "agreement": {"margin": 0.03, "all methods but CCSD(T) on a cluster and RPBE and ωB97M-V on a cluster": {"on_each_member's_sign": {"agree": 2, "disagree": 0}, "on_each_pair's_order": {"agree": 1, "disagree": 0}}, "all methods": {"on_each_member's_sign": {"agree": 2, "disagree": 0}, "on_each_pair's_order": {"agree": 1, "disagree": 0}}, "HSE06-D3(BJ) against r²SCAN+rVV10": {"on_each_member's_sign": {"agree": 2, "disagree": 0}, "on_each_pair's_order": {"agree": 1, "disagree": 0}, "mean_difference": 0.075, "mean_absolute_difference_as_percent_of_the_mean_size": 7.2, "mean_absolute_difference_in_changes_between_members_as_percent_of_their_mean_size": 4.0}, "rev-vdW-DF2 against r²SCAN+rVV10": {"on_each_member's_sign": {"agree": 2, "disagree": 0}, "on_each_pair's_order": {"agree": 1, "disagree": 0}, "mean_difference": 0.08, "mean_absolute_difference_as_percent_of_the_mean_size": 7.7, "mean_absolute_difference_in_changes_between_members_as_percent_of_their_mean_size": 5.3}, "CCSD(T) on a cluster against r²SCAN+rVV10": {"on_each_member's_sign": {"agree": 2, "disagree": 0}, "on_each_pair's_order": {"agree": 1, "disagree": 0}, "mean_difference": 0.14, "mean_absolute_difference_as_percent_of_the_mean_size": 13.5, "mean_absolute_difference_in_changes_between_members_as_percent_of_their_mean_size": 18.7}, "RPBE against r²SCAN+rVV10": {"on_each_member's_sign": {"agree": 2, "disagree": 0}, "on_each_pair's_order": {"agree": 1, "disagree": 0}, "mean_difference": 0.47, "mean_absolute_difference_as_percent_of_the_mean_size": 45.4, "mean_absolute_difference_in_changes_between_members_as_percent_of_their_mean_size": 40.0}, "ωB97M-V on a cluster against r²SCAN+rVV10": {"on_each_member's_sign": {"agree": 2, "disagree": 0}, "on_each_pair's_order": {"agree": 1, "disagree": 0}, "mean_difference": 0.105, "mean_absolute_difference_as_percent_of_the_mean_size": 10.1, "mean_absolute_difference_in_changes_between_members_as_percent_of_their_mean_size": 12.0}}}, {"quantity": "the reaction energy, in eV", "methods_and_checks": ["Plane-wave PAW DFT on slabs in VASP 6.6.1, with no zero-point terms. A learned potential proposed the structures, r²SCAN+rVV10 converged them, and any other method is a single point on those. Where 17 saddles from the same search were set against experiments, mostly for small molecules on silicon and metals, r²SCAN+rVV10's energy from the gas was off by 0.38 eV on average (70% of their mean size), and too low in 16. Against seven measured activation energies of eliminations from silanes, halodisilanes and germanes in the gas, r²SCAN+rVV10 with zero-point terms was off by 0.18 eV on average (8%), and missed our mark on the changes between like reactions (0.28 eV off, or about 100% of their mean size). On those molecules ωB97M-V (7%) and CCSD(T) (5%) met our marks. The highest step of one atom's removal didn't predict the measured activation energies of eight whole etches of Si and SiO₂, and missed our mark. Three of those, all by halogens or their atoms, had a stage for which no path to a stable product was found, and the other five were off by 0.8 eV on average (about 80%). These checks, and any counts of repeated searches, are from calculations in our DFT code, another code. The quickest 26 of 28 steps that were searched afresh in both codes had the same sort of outcome, though in one a search found only a part of the path. Their r²SCAN+rVV10 barriers and other energies differed by a mean 0.018 eV (under 2%), and by at most 0.05 eV but for two reaction energies (0.13 and 0.28 eV), whose searches probably found different products. The other 2 weren't compared. RPBE has no dispersion term, so can put a state that dispersion binds, as it does a large adsorbed molecule, far too high. The methods' agreement is therefore also counted without it. A value “on a cluster” is a hybrid's on the slab, corrected to the named method on a cluster that is cut from it, and so isn't independent of that hybrid's. A relay comes back unchanged, so it can't change this energy. Any differences here only show which forms of the surface and the product each case's search found."], "members": [{"member": "H₂O", "note": "Its own record lists a doubt. It's to the lowest product found, which is at another bond or site than the path. The path's own is +0.18 eV in r²SCAN+rVV10.", "r²SCAN+rVV10": -0.45, "HSE06-D3(BJ)": -0.3, "rev-vdW-DF2": -0.36, "RPBE": -0.01}, {"member": "none", "note": "It's to the lowest product found, which is at another bond or site than the path. The path's own is +0.52 eV in r²SCAN+rVV10.", "r²SCAN+rVV10": -0.46, "HSE06-D3(BJ)": -0.31, "rev-vdW-DF2": -0.35, "RPBE": -0.08}], "agreement": {"margin": 0.03, "all methods but RPBE": {"on_each_member's_sign": {"agree": 2, "disagree": 0}, "on_each_pair's_order": {"agree": 0, "disagree": 0, "too_close_to_tell": 1}}, "all methods": {"on_each_member's_sign": {"agree": 1, "disagree": 0, "too_close_to_tell": 1}, "on_each_pair's_order": {"agree": 0, "disagree": 0, "too_close_to_tell": 1}}, "HSE06-D3(BJ) against r²SCAN+rVV10": {"on_each_member's_sign": {"agree": 2, "disagree": 0}, "on_each_pair's_order": {"agree": 0, "disagree": 0, "too_close_to_tell": 1}, "mean_difference": 0.15, "mean_absolute_difference_as_percent_of_the_mean_size": 33.0, "mean_absolute_difference_in_changes_between_members_as_percent_of_their_mean_size": null}, "rev-vdW-DF2 against r²SCAN+rVV10": {"on_each_member's_sign": {"agree": 2, "disagree": 0}, "on_each_pair's_order": {"agree": 0, "disagree": 0, "too_close_to_tell": 1}, "mean_difference": 0.1, "mean_absolute_difference_as_percent_of_the_mean_size": 22.0, "mean_absolute_difference_in_changes_between_members_as_percent_of_their_mean_size": null}, "RPBE against r²SCAN+rVV10": {"on_each_member's_sign": {"agree": 1, "disagree": 0, "too_close_to_tell": 1}, "on_each_pair's_order": {"agree": 0, "disagree": 0, "too_close_to_tell": 1}, "mean_difference": 0.41, "mean_absolute_difference_as_percent_of_the_mean_size": 90.1, "mean_absolute_difference_in_changes_between_members_as_percent_of_their_mean_size": null}}}]}